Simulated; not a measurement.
{"formula": "NbV3C2", "space_group": "Imma", "property": "optical response and colour of a metal", "method": {"name": "r²SCAN", "program": "dft", "known_error": "In our tests on 21 metals, its reflectance near 633 nm missed the measured one by 4 percentage points in the median, but by 19 to 28 in copper, TiN and AuAl₂, and in an earlier test by 38 in VN."}, "notes": ["The spectrum is that of independent particles, without local fields or spin–orbit coupling. The free electrons' damping isn't calculated, but taken as 0.1 eV. The transitions between bands are smeared by 0.1 eV, and their lifetimes, which would smooth peaks and dips, are left out.", "A reflectance is a flat surface's at normal incidence, and the colour is that of its mirror reflection in daylight. They and ε are means over polarisations. The film is free-standing and has that mean ε, and the sunlight is AM1.5G. The sphere is far smaller than the wavelength, and a value for a range is a mean over photon energy.", "The lowest plasmon is taken as the first energy at which ε₁ rises through zero with an ε₂ under 2, or under 5 if that zero is sharp. The strongest peak of energy loss can lie far higher. Over 8 eV ε₁ often grazes zero, so the plasmon can be many eV wide, and another zero could have counted. Its energy hasn't been tested against measurement."], "structure": {"cell": {"a": 6.059, "b": 6.679, "c": 7.033}, "sites": [["Nb", "4e", 0, 0.25, 0.037], ["V", "4e", 0, 0.25, 0.4472], ["V", "8g", 0.25, 0.5493, 0.25], ["C", "4c", 0.25, 0.25, 0.25], ["C", "4e", 0, 0.25, 0.7302]], "relaxed_in": "r²SCAN", "starting_structure": "a calculated one from the Alexandria database"}, "values": {"unscreened_plasma_energy_of_free_electrons_eV": 3.81, "least_unscreened_plasma_energy_over_polarisations_eV": 3.65, "polarisation_of_plasmon_and_onset": "none, as they are those of the mean ε", "lowest_plasmon_eV": 21.97, "interband_onset_eV": null, "reflectance_percent": {"450 nm": 51, "550 nm": 53, "633 nm": 53, "650 nm": 53}, "permittivity_at_633_nm": {"ε1": 3.1, "ε2": 22}, "interband_ε2": {"0.5 eV": 64, "0.75 eV": 39, "1 eV": 35, "1.25 eV": 31, "1.5 eV": 27, "2 eV": 22, "3 eV": 16, "5 eV": 10}, "colour_CIELAB": {"L*": 78, "a*": -1, "b*": 2, "C*": 2}, "sunlight_absorbed_by_an_opaque_piece_percent": 43, "daylight_through_a_10_nm_film_percent": 21, "width_of_hyperbolic_range_eV": 0.0, "absorption_of_a_small_sphere_in_water_um2_per_um3": {"400 to 700 nm": 13, "700 to 1350 nm": 5.0}, "mean_interband_ε2_from_800_to_2500_nm": 37}, "ground_state": {"method": "r²SCAN", "program": "dft", "energy_above_hull_meV_per_atom": 101, "magnetic_order": "none"}, "notes_on_the_results": {"notes": ["The free electrons' plasma energy is 3.81 eV (3.9 along a, 3.9 along b and 3.7 along c). The mean ε₁ first rises through zero at 1.02 eV, but with an ε₂ of 36 that is too damped to count as a plasmon. The lowest zero that is sharp, or has little loss, is the plasmon at 21.97 eV.", "The mean ε₂ of the transitions between bands is already over 1 at 0.3 eV, the lowest energy that is looked at, so no onset is given. A clear window, in which it stays under 1 just above the plasmon, is looked for only where the plasmon lies under 5 eV.", "At 633 nm, depending on the polarisation, it reflects 50% along a, 52% along b and 56% along c, a contrast of 6 points.", "The absorption of a small sphere of it in water has no strong, clear peak between 0.5 and 5 eV, but rises to 46 μm² per μm³ by 5 eV. The sphere's plasmon needs ε₁ near −3.5 and a small ε₂.", "From 2.12 eV to 4.35 eV, ε₁ is negative for one polarisation and positive for another, and that is the widest of several such stretches. But to count as hyperbolic it has to be larger in size than ε₂ in both, and no such range is 0.05 eV wide. Within that stretch it comes nearest at 3.24 eV, where ε is 2.9 + 14i along a, −2.5 + 15i along b and −1.2 + 13i along c."]}, "run_times": {"this_property": ["r²SCAN single point with independent-particle optics (12 atoms, 432 k-points, 87 empty bands): 27 min on 4 vCPUs (AMD EPYC)."]}}